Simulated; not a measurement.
{"formula": "Hf4CuSi", "space_group": "P4/mcc", "property": "electric field gradients and quadrupole couplings", "method": {"name": "r²SCAN", "program": "dft", "known_error": "In our tests on 74 crystals, 83 quadrupole couplings of various elements lay typically 10% from the measured ones, and within 25% four times in five, though small ones can be far off."}, "notes": ["The gradients are for atoms at rest. Vzz is the tensor's principal value of largest size. A coupling is the size of eQVzz/h, for the isotope's tabulated quadrupole moment Q (Stone, IAEA, INDC(NDS)-0833, 2021).", "Spin–orbit coupling is left out, which can move the gradients at and beside Hf. In our tests it moved some heavy elements' by next to nothing, and Bi's in Bi₂Se₃ by over half."], "caution": "Some of these results are doubtful; see the notes after them.", "values": {"sites": {"Hf": {"Vzz_1e21_V_per_m2": 10.8, "asymmetry": 0.3, "isotope": "177Hf", "quadrupole_coupling_size_MHz": 881, "highest_NQR_line_MHz": 187}, "Cu": {"Vzz_1e21_V_per_m2": 3.13, "asymmetry": 0.0, "Vzz_axis": "along c (towards a neighbouring Cu)", "isotope": "63Cu", "quadrupole_coupling_size_MHz": 16.6, "highest_NQR_line_MHz": 8.32}, "Si": {"Vzz_1e21_V_per_m2": 4.4, "asymmetry": 0.0}}}, "structure": {"cell": {"a": 6.554, "c": 5.175}, "sites": [["Hf", "8m", 0.1564, 0.3435, 0], ["Cu", "2a", 0, 0, 0.25], ["Si", "2c", 0.5, 0.5, 0.25]], "relaxed_in": "r²SCAN", "starting_structure": "a calculated one from the Alexandria database"}, "ground_state": {"method": "r²SCAN", "program": "dft", "energy_above_hull_meV_per_atom": 56, "magnetic_order": "none"}, "notes_on_the_results": {"notes": ["By Löwdin's projections, Cu's d orbitals hold 9.61 electrons, and dxy + dx²−y² − (dxz + dyz)/2 − dz² is −0.01, with z along the axis of Vzz. These counts move charge from anions to cations, so they compare only between sites with like neighbours, and to about 0.03 electron. A positive imbalance makes Vzz more positive, but uneven p orbitals, which aren't counted, often outweigh it.", "At Hf and Si, a coarser mesh of k-points may change the gradient by up to a quarter, or by 0.04 × 10²¹ V/m² where it is small."]}, "run_times": {"this_property": ["r²SCAN single point with electric field gradients (12 atoms, 800 k-points): 27 s on 16 vCPUs (Intel Xeon).", "r²SCAN single point with electric field gradients (12 atoms, 384 k-points): 43 s on 4 vCPUs (Intel Xeon).", "r²SCAN single point (12 atoms, 384 k-points): 76 s on 4 vCPUs (Intel Xeon).", "Together these used 15 vCPU-minutes."]}}